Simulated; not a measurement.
{"formula": "Ag2CuAlS4", "space_group": "I-4", "property": "Bader charges", "method": {"name": "r²SCAN, with Bader's analysis of the density", "program": "our DFT code", "known_error": "In our tests on over 100 crystals, our DFT code's and VASP's mean charges of an element differed by 0.01 e in the median, and by about 0.3 e at most, in perchlorates, where our DFT code's match a calculation with all the electrons."}, "notes": ["A Bader charge is not an oxidation state: in a salt it's usually smaller, and in an alloy it also counts how the atoms share the space.", "Our own script averages the atoms' charges, and gives any maximum of the density on a bond between two like atoms of a non-metal or metalloid to those atoms.", "Electrons between the atoms, as in an electride, count as an atom's unless the density has a maximum there."], "caution": "The crystal's structure or ground state is in some doubt; see the notes after the results.", "values": {"mean_charges_e": {"Ag": 0.5, "Cu": 0.67, "Al": 2.33, "S": -1.0}, "mean_basin_volumes_Å3": {"Ag": 20.6, "Cu": 13.1, "Al": 5.3, "S": 26.2}}, "structure": {"cell": {"a": 5.572, "c": 10.589}, "sites": [["Ag", "2a", 0, 0, 0], ["Ag", "2c", 0, 0.5, 0.25], ["Cu", "2b", 0, 0, 0.5], ["Al", "2d", 0, 0.5, 0.75], ["S", "8g", 0.2136, 0.25, 0.6254]], "relaxed_in": "r²SCAN", "starting_structure": "a calculated one from the Alexandria database"}, "ground_state": {"method": "r²SCAN", "program": "our DFT code", "energy_above_hull_meV_per_atom": 86, "magnetic_order": "ferromagnetic", "kind_of_order_is_decided_in_this_method": false}, "notes_on_the_results": {"notes": ["The remaining notes are on the crystal's structure and ground state.", "The magnetic order is undecided, since the lowest states are too close to rank with confidence. DFT often gives a metal weak moments that the real one lacks, so this one's may not be real."]}, "run_times": {"this_property": ["Our DFT code, r²SCAN single point with Bader charges (8 atoms, 600 k-points, spin-polarised): 49 s on 16 vCPUs (AMD EPYC)."]}}